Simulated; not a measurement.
{"formula": "AgScO2", "space_group": "R-3m", "property": "band gap under pressure", "method": {"name": "r²SCAN, from cells of slightly less and more volume with the shape and atoms relaxed, at 0 K", "program": "dft", "known_error": "In our tests of r²SCAN on nine mostly stiff crystals without moments, the gap's dE/d ln V was on average 1.0 eV from the measured one and its dE/dP 7 meV per GPa, though a soft crystal's error per GPa can be many times that."}, "notes": ["The remaining notes are on the crystal's structure and ground state.", "r²SCAN puts Cu's and Ag's filled d levels too high, so such a compound's gap is typically 0.8 to 1.5 eV too narrow, and can close."], "structure": {"cell": {"a": 3.204, "c": 18.604}, "sites": [["Ag", "3a", 0, 0, 0], ["Sc", "3b", 0, 0, 0.5], ["O", "6c", 0, 0, 0.1116]], "relaxed_in": "r²SCAN", "starting_structure": "a calculated one from the Materials Project"}, "values": {"gap_slope_with_pressure_meV_per_GPa": 8.6, "gap_slope_with_log_volume_eV": -1.14, "least_direct_gap_slope_with_log_volume_eV": 1.74, "hydrostatic_bulk_modulus_GPa": 133}, "ground_state": {"method": "r²SCAN", "program": "dft", "energy_above_hull_meV_per_atom": 0, "band_gap_eV": 2.52, "magnetic_order": "none"}, "notes_on_the_results": {"notes": ["With 2% less and more volume (steps of 0.02 in ln V), and the shape and atoms relaxed, the pressure changes by +2.76 and −2.54 GPa, which is a bulk modulus of 133 GPa. Each 1% of volume changes a by 0.41% and c by 0.18%.", "The r²SCAN gap changes by +22 meV when squeezed and by −24 meV when stretched, so dE/d ln V is −1.14 eV and dE/dP is 8.6 meV per GPa.", "The least direct gap changes by −37 meV when squeezed and by +33 meV when stretched, so its dE/d ln V is 1.74 eV and its dE/dP is −13.1 meV per GPa."]}, "run_times": {"this_property": ["r²SCAN relaxation in a fixed cell, 5 runs (4 atoms, 722 k-points): from 6 s (1 step) to 11 s (3 steps) on 4 vCPUs (AMD EPYC), summing to 46 s.", "r²SCAN single point with band energies, 3 runs (4 atoms, 196 k-points, bands at 60 k-points): 2 s each on 4 vCPUs (AMD EPYC), summing to 6 s.", "Together these used 3.5 vCPU-minutes."]}}